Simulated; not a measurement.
{"formula": "Cs2TlAg3Cl6", "space_group": "P4/mmm", "property": "spin–orbit splittings at the band edges", "method": {"name": "r²SCAN with spin–orbit coupling", "program": "dft", "known_error": "In our tests on 11 semiconductors with no atom heavier than tellurium, r²SCAN's split-off energies were typically 5% under the measured ones (in Carrier and Wei, arXiv:cond-mat/0403409), while its gaps are usually too narrow, and its spin splittings have had only one test against measurement (Sakano et al., arXiv:1205.3005)."}, "notes": ["The bands, and so the gap, were made self-consistent with spin–orbit coupling, with no atom moved.", "The crystal has an inversion, which with time reversal keeps every level twofold, so no band's spins are split.", "The remaining notes are on the crystal's structure and ground state.", "r²SCAN+rVV10 puts Cu's and Ag's filled d levels too high, so such a compound's gap is typically 1 to 2 eV too narrow, and can close."], "caution": "The crystal's structure or ground state is in some doubt; see the notes after the results.", "structure": {"cell": {"a": 5.178, "c": 14.518}, "sites": [["Cs", "2g", 0, 0, 0.2884], ["Tl", "1a", 0, 0, 0], ["Ag", "1d", 0.5, 0.5, 0.5], ["Ag", "2h", 0.5, 0.5, 0.1059], ["Cl", "2h", 0.5, 0.5, 0.3407], ["Cl", "4i", 0, 0.5, 0.1323]], "relaxed_in": "r²SCAN+rVV10", "starting_structure": "a calculated one from the Alexandria database"}, "values": {"r²SCAN_gap_without_the_coupling_eV": 1.1, "r²SCAN_gap_with_the_coupling_eV": 1.09, "valence_top_at": "M", "conduction_bottom_at": "Γ", "valence_spin_splitting_meV": 0, "valence_spin_splitting_coefficient_α_eV_Å": 0, "conduction_spin_splitting_meV": 0, "conduction_spin_splitting_coefficient_α_eV_Å": 0}, "ground_state": {"method": "r²SCAN+rVV10", "program": "dft", "energy_above_hull_meV_per_atom": 83, "magnetic_order": "none"}, "notes_on_the_results": {"notes": ["Without the coupling, neither edge is a threefold level that lies clear of the other bands, so no split-off energy is given.", "The remaining notes are on the crystal's structure and ground state.", "The crystal's relaxation moved far from the starting structure."]}, "run_times": {"this_property": ["r²SCAN single point, 2 runs (12 atoms): 12 s (32 k-points) and 17 s (100 k-points) on 4 vCPUs (Intel Xeon).", "r²SCAN single point with band energies, 2 runs (12 atoms, 32 k-points): 13 s (bands at 9 k-points) and 19 s (bands at 25 k-points) on 4 vCPUs (Intel Xeon).", "r²SCAN+SOC single point with band energies (12 atoms, 32 k-points, with a search for the band edges over many further k-points): 15 s on 16 vCPUs (Intel Xeon).", "Together these used 8.1 vCPU-minutes."]}}